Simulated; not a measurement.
{"what": "Modifying a surface, as before an etch: added H, on bare VN(100)", "coverage": "16 H atoms in the cell, which is 23.9 per nm², or 2 for each (1×1) cell of the unreconstructed face", "series": "The coverage changes, through 1, 2, 4, 6, 8, 12 and 16 in the cell.", "method": "Plane-wave PAW DFT in our DFT code, with a smooth cutoff centred on 570 eV, a shifted 4×4 mesh, a dipole correction, and Gaussian smearing of 0.2 eV, extrapolated to zero. Slabs and gases were relaxed in r²SCAN+rVV10. RPBE and rev-vdW-DF2 are single points on the r²SCAN+rVV10 structures and lattice, and of those only rev-vdW-DF2 has dispersion. The cell keeps the untreated lattice, so a modified layer can be strained. Energies have no zero-point, thermal or spin–orbit terms, and none is a barrier. Each slab's energy had a search for lower electronic states, spin-polarised ones included. Each gas is the lowest of a few shapes, in each functional's own lowest spin, which needn't be the measured ground state.", "starting_surface": "V₃₂N₃₂, over 67.0 Å². The slab was cut from the bulk crystal, with 4 atomic layers. The lowest 2 are held at the bulk's places.", "search": "Basin hopping with short anneals, on the learned potentials PET-MAD-XS and PET-MAD-S (1.6), which have no spin, tried 17,247 structures, with the added atoms on the surface, in its bonds and beneath it. From the lowest, 200 more were tried on another learned potential. The lowest structures on like materials and with other added elements were also tried here, first on a learned potential. The surface's own atoms could move, but none was added or lost. A structure didn't count if a molecule had come off (but for a hydride that hydrogen bonds hold), if two like added atoms had bonded, if one lay among the held atoms, or if it stood over 6 Å above the starting top. DFT calculated 20 of them and relaxed 6, with PET-MAD-S choosing the optimiser's steps. The lowest in this cell needn't be the real surface's form, nor one that it can reach.", "known_errors": "This surface's values haven't been checked against measurements. On elemental metals, r²SCAN+rVV10 overbound 14 measured adatoms by a mean 12% of their bonds (0.41 eV), and RPBE erred by 5%. Against nine measured enthalpies of reactions among main-group gases, the bare electronic energies were off by a mean 2% (0.16 eV) in r²SCAN+rVV10, 8% in RPBE, 5% in rev-vdW-DF2 and 2% in HSE06. Against four of tungsten's fluorides, which also lack spin–orbit coupling, r²SCAN+rVV10 overbound by a mean 7% (0.9 eV). Removal energies haven't been checked against measurements, and aren't etch rates. They can jump by several eV between coverages, with how well the hole heals. Of about 1,600 whose remaining atoms another calculation also reached, a fifth were over 10% lower with the rest in its lowest known form. RPBE's removal energies can be far below the others'. In one test each on Si, TiN and HfO₂, relaxing the slabs in RPBE at its own volume raised them by 1, 5 and 19% (up to 0.65 eV), which closed under a fifth of that difference. A second search, twice as hard and from another seed, ended over 0.05 eV a cell above or below the first in 3 of 78 plain overlayers, and in 33 of 76 rebuilt layers. Those 33 differed by a median 3% of the mean reaction energy (0.04 eV), and four by over 10%. On the same structures and one k-point, VASP differed from our DFT code by a mean 0.7% in both 173 reaction energies (0.01 eV) and 100 removal energies (0.03 eV). Lower structures can still have been missed. A rebuilt layer's shift of levels depends on the structure that its search ended in, which all the methods share. In 76 such layers a second search moved it by a mean 22% (0.24 eV) in r²SCAN+rVV10, and by up to 2 eV, with a change of sign. It moved 78 plain overlayers' shifts by a mean 4%, and seven of those by 0.05 to 0.5 eV. ", "doubts": ["Some of these results are doubtful; see the notes after them."], "lowest_structure_in_r²SCAN+rVV10": "Back bonds broken in the cell: 13. Added atoms that lie beneath a neighbour, other than H on N, O or a halogen: 0. New bonds among the surface's own atoms: 1 V–N. Formed, and still on the surface: 3 NH₃ (3 bonded to an atom of the surface).", "reaction_energies_eV (negative is downhill)": [{"reaction": "1/2 H₂(g) → H(surface)", "mean_from_the_starting_surface": {"r²SCAN+rVV10": -0.11, "RPBE": -0.02, "rev-vdW-DF2": -0.09}, "methods_on_its_sign": "too near zero to tell", "mean_from_12_to_16_in_the_cell": {"r²SCAN+rVV10": -0.13, "RPBE": 0.07, "rev-vdW-DF2": -0.06}}, {"reaction": "H(g) → H(surface)", "mean_from_the_starting_surface": {"r²SCAN+rVV10": -2.45, "RPBE": -2.31, "rev-vdW-DF2": -2.52}, "methods_on_its_sign": "they agree"}], "taking_off_an_atom": {"about": "The energy to take one atom of the surface into the gas, alone or with ligands from within 5 Å. PET-MAD-S ranked up to 12 unlike atoms that have enough within that reach, mostly with only their own and the nearest others, and DFT relaxed what the easiest of those left behind. That had no further search, so each value is an upper bound on its reaction's energy in this cell. A lone atom was taken from a modified site. Bonds and moves are net changes, since a like atom can drop into the hole. Only these products were tried.", "from_this_surface": [{"leaves_as": "VH(g)", "its_unpaired_electrons_in_r²SCAN+rVV10": 4, "energy_eV": {"r²SCAN+rVV10": 6.03, "RPBE": 5.95, "rev-vdW-DF2": 7.16}, "methods_on_the_sign": "they agree", "bonds_cut": {"V–N": 2, "V–V": 2, "V–H": 5}, "its_ligands": "It had 1 of its 1 ligand already.", "atoms_tried": 6, "largest_move_of_the_rest_Å": 1.01, "doubts": ["Some of these results are doubtful; see the notes after them."], "notes_on_the_results": {"doubts": ["It's magnetic in r²SCAN+rVV10 (35.5 μB over all atoms) but hardly or not at all in rev-vdW-DF2, so that may be r²SCAN's known excess of magnetism.", "In r²SCAN+rVV10 the program warned of: unconfirmed state.", "In RPBE the program warned of: unconfirmed state.", "In rev-vdW-DF2 the program warned of: unconfirmed state."]}}, {"leaves_as": "NH₃(g)", "its_unpaired_electrons_in_r²SCAN+rVV10": 0, "energy_eV": {"r²SCAN+rVV10": 1.09, "RPBE": 0.25, "rev-vdW-DF2": 0.84}, "methods_on_the_sign": "they agree", "bonds_cut": {"V–N": 1}, "its_ligands": "It had 3 of its 3 ligands already.", "atoms_tried": 7, "largest_move_of_the_rest_Å": 0.21, "doubts": ["Some of these results are doubtful; see the notes after them."], "notes_on_the_results": {"doubts": ["It's magnetic in r²SCAN+rVV10 (36.0 μB over all atoms) but hardly or not at all in rev-vdW-DF2, so that may be r²SCAN's known excess of magnetism.", "In r²SCAN+rVV10 the program warned of: unconfirmed state.", "In RPBE the program warned of: unconfirmed state.", "In rev-vdW-DF2 the program warned of: unconfirmed state."]}}], "from_the_starting_surface": [{"leaves_as": "V(g)", "its_unpaired_electrons_in_r²SCAN+rVV10": 5, "energy_eV": {"r²SCAN+rVV10": 7.63, "RPBE": 6.79, "rev-vdW-DF2": 8.02}, "methods_on_the_sign": "they agree", "bonds_cut": {"V–N": 5}, "atoms_tried": 1, "largest_move_of_the_rest_Å": 0.19, "doubts": ["Some of these results are doubtful; see the notes after them."], "with_the_rest_in_its_lowest_known_form": {"about": "Another calculation reached a lower structure of the remaining atoms, by taking VBr₄ off the surface with added Br (4 in the cell). Getting there from this one may take several hops, which weren't calculated, or only another order of the spins.", "energy_eV": {"r²SCAN+rVV10": 7.47, "RPBE": 6.84, "rev-vdW-DF2": 8.05}, "doubts": ["Some of these results are doubtful; see the notes after them."], "notes_on_the_results": {"doubts": ["It's magnetic in r²SCAN+rVV10 (34.9 μB over all atoms) but hardly or not at all in rev-vdW-DF2, so that may be r²SCAN's known excess of magnetism.", "In r²SCAN+rVV10 the program warned of: unconfirmed state.", "In RPBE the program warned of: unconfirmed state.", "In rev-vdW-DF2 the program warned of: unconfirmed state."]}}, "notes_on_the_results": {"doubts": ["It's magnetic in r²SCAN+rVV10 (34.2 μB over all atoms) but hardly or not at all in rev-vdW-DF2, so that may be r²SCAN's known excess of magnetism.", "In r²SCAN+rVV10 the program warned of: unconfirmed state.", "In RPBE the program warned of: unconfirmed state.", "In rev-vdW-DF2 the program warned of: unconfirmed state."]}}]}, "the_modified_layer": {"about": "All in r²SCAN+rVV10, as means over each group. For the surface's own atoms, two numbers are the values before and after the modification. Bonds are judged by distance. A back bond joins two of the starting surface's atoms, other than H and terminal groups, and counts as broken once it's 25% longer or another atom has gone into it. ICOHP (more negative for a stronger covalent bond, and not a bond energy) and the bond order ICOBI come from our DFT code's own, still provisional projection, and compare only between bonds of the same elements. Bader's charges are left out where their basins are in doubt. Löwdin's depend on the projection, and show only trends.", "added_atoms": [{"atoms": "9 H, bonded to 1 N", "height_over_those_Å": 0.33, "Bader_charge_e": 0.4, "Löwdin_charge_e": 0.32, "H–N": {"length_Å": 1.018, "ICOHP_eV": -8.89, "ICOBI": 0.85}}, {"atoms": "3 H, bonded to 5 V", "height_over_those_Å": 0.28, "Bader_charge_e": -0.62, "Löwdin_charge_e": -0.24, "H–V": {"length_Å": 2.06, "range_Å": [1.82, 2.27], "ICOHP_eV": -1.12, "ICOBI": 0.16}}, {"atoms": "2 H, bonded to 1 V", "height_over_those_Å": 1.75, "Bader_charge_e": -0.53, "Löwdin_charge_e": -0.39, "H–V": {"length_Å": 1.762, "ICOHP_eV": -2.87, "ICOBI": 0.56}}, {"atoms": "2 H, bonded to 2 V", "height_over_those_Å": 1.13, "Bader_charge_e": -0.54, "Löwdin_charge_e": -0.32, "H–V": {"length_Å": 1.885, "range_Å": [1.82, 1.95], "ICOHP_eV": -2.0, "ICOBI": 0.36}}], "lowest_and_highest_added_atom_over_the_starting_top_Å": [-0.35, 2.68], "mean_distance_to_the_nearest_like_added_atom_Å": {"H": 1.8}, "the_surface's_atoms": [{"atoms": "3 lifted N, bonded to 3 H of the added atoms", "rise_Å": 2.02, "Bader_charge_e": [-1.64, -1.15], "change_of_Löwdin_charge_e": 0.2, "back_bonds_an_atom": {"before": 5.0, "kept": 0.7, "broken": 4.3, "new": {"V": 0.3}}, "kept_back_bonds": {"to": "V", "length_Å": [2.057, 2.173], "ICOHP_eV": [-3.43, -2.6], "ICOBI": [0.548, 0.363]}}, {"atoms": "4 V, bonded to 1 H of the added atoms", "rise_Å": 0.02, "Bader_charge_e": [1.65, 1.56], "change_of_Löwdin_charge_e": -0.08, "size_of_the_Hirshfeld_moment_μB": [1.1, 1.08], "back_bonds_an_atom": {"before": 5.8, "kept": 5.0, "broken": 0.8}, "kept_back_bonds": {"to": "N", "length_Å": [2.058, 2.071], "ICOHP_eV": [-3.19, -3.09], "ICOBI": [0.453, 0.431]}}, {"atoms": "3 V, bonded to 2 H of the added atoms", "rise_Å": 0.05, "Bader_charge_e": [1.7, 1.56], "change_of_Löwdin_charge_e": -0.17, "size_of_the_Hirshfeld_moment_μB": [1.0, 1.09], "back_bonds_an_atom": {"before": 5.0, "kept": 4.0, "broken": 1.0}, "kept_back_bonds": {"to": "N", "length_Å": [2.029, 2.047], "ICOHP_eV": [-3.54, -3.35], "ICOBI": [0.572, 0.505]}}, {"atoms": "2 V, bonded to 3 H of the added atoms", "rise_Å": -0.06, "Bader_charge_e": [1.7, 1.52], "change_of_Löwdin_charge_e": -0.19, "size_of_the_Hirshfeld_moment_μB": [1.08, 0.51], "back_bonds_an_atom": {"before": 5.0, "kept": 3.0, "broken": 2.0, "new": {"V": 1.0}}, "kept_back_bonds": {"to": "N", "length_Å": [2.02, 1.929], "ICOHP_eV": [-3.59, -4.4], "ICOBI": [0.581, 0.722]}}, {"atoms": "1 V, bonded to 5 H of the added atoms", "rise_Å": 0.03, "Bader_charge_e": [1.71, 1.43], "change_of_Löwdin_charge_e": -0.18, "size_of_the_Hirshfeld_moment_μB": [0.84, 1.28], "back_bonds_an_atom": {"before": 5.0, "kept": 2.0, "broken": 3.0, "new": {"V": 2.0}}, "kept_back_bonds": {"to": "N", "length_Å": [2.002, 1.95], "ICOHP_eV": [-3.68, -4.13], "ICOBI": [0.607, 0.681]}}], "broken_back_bonds_in_the_cell": 13, "the_cell's_net_and_summed_absolute_moments_μB": {"before": [5.45, 36.8], "after": [0.89, 36.0], "note": "19.1 of that last sum lies on the held atoms at the slab's back, and not in the modified layer."}}, "levels_eV": {"work_function_before_and_after": {"r²SCAN+rVV10": [3.64, 2.58], "RPBE": [3.5, 2.38], "rev-vdW-DF2": [4.04, 2.74]}, "its_change": {"r²SCAN+rVV10": -1.06, "RPBE": -1.13, "rev-vdW-DF2": -1.3}}, "other_structures": {"others_that_r²SCAN+rVV10_relaxed_to_within_0.01_to_0.2_eV_a_cell": 1}, "structure": {"about": "Relaxed in r²SCAN+rVV10, in Cartesian Å, and without its 32 deepest atoms.", "cell": [[8.183, 0.0, 0.0], [0.0, 8.183, 0.0], [0.0, 0.0, 26.0]], "added": ["H 4.09 4.74 11.03", "H 4.09 7.46 10.82", "H 0.01 5.02 10.71", "H 7.36 3.58 10.63", "H 3.27 3.34 10.63", "H 0.82 3.56 10.63", "H 4.92 3.34 10.63", "H 3.26 0.70 10.56", "H 4.92 0.70 10.56", "H 2.05 2.03 9.96", "H 6.13 2.02 9.96", "H 7.03 7.04 9.25", "H 1.16 7.04 9.25", "H 2.14 0.14 8.06", "H 6.04 0.14 8.06", "H 8.18 5.91 7.99"], "others": ["N 4.09 3.92 10.44", "N 0.00 4.09 10.33", "N 4.09 0.15 10.32", "N 4.09 6.20 8.34", "N 8.18 1.91 8.32", "N 6.16 4.16 8.31", "N 2.02 4.16 8.31", "V 4.09 4.11 8.29", "N 4.09 2.06 8.28", "V 2.06 2.20 8.21", "V 6.12 2.20 8.21", "V 8.18 8.17 8.17", "V 0.00 3.96 8.15", "V 4.09 0.05 8.15", "V 2.15 6.05 8.08", "V 6.04 6.05 8.08", "V 0.00 2.04 6.30", "V 6.14 0.03 6.23", "V 2.04 0.03 6.23", "V 4.09 2.06 6.22", "V 4.09 6.18 6.22", "N 8.18 0.00 6.20", "V 2.06 4.07 6.20", "V 6.12 4.07 6.20", "V 0.00 6.14 6.18", "N 2.06 6.13 6.18", "N 6.12 6.13 6.18", "N 4.09 4.11 6.16", "N 8.18 4.09 6.15", "N 6.15 2.04 6.14", "N 2.04 2.04 6.14", "N 4.09 0.02 6.12"]}, "notes_on_the_results": {"doubts": ["It's magnetic in r²SCAN+rVV10 (36.0 μB over all atoms) but hardly or not at all in rev-vdW-DF2, so that may be r²SCAN's known excess of magnetism.", "In r²SCAN+rVV10 the program warned of: unconfirmed state.", "In RPBE the program warned of: unconfirmed state.", "In rev-vdW-DF2 the program warned of: unconfirmed state.", "Of the starting surface: It's magnetic in r²SCAN+rVV10 (36.8 μB over all atoms) but hardly or not at all in rev-vdW-DF2, so that may be r²SCAN's known excess of magnetism.", "Of the starting surface: In r²SCAN+rVV10 the program warned of: unconfirmed state.", "Of the starting surface: In RPBE the program warned of: unconfirmed state.", "Of the starting surface: In rev-vdW-DF2 the program warned of: unconfirmed state."]}, "run_times": ["r²SCAN+rVV10 relaxation of the starting surface in our DFT code, with other functionals' single points (64 atoms): 5,488 s on 16 vCPUs (AMD EPYC).", "r²SCAN+rVV10 relaxations of a gas in our DFT code, with other functionals' single points, 5 runs (1 to 4 atoms): 29 to 2,395 s each on 8 vCPUs (AMD EPYC, AMD EPYC 9755).", "relaxations with the treatment undone, on the learned potential PET-MAD-S (1.6): 45 s on 32 vCPUs (AMD EPYC 9755).", "r²SCAN+rVV10 relaxations of the surfaces that products leave behind, in our DFT code, with other functionals' single points, 3 runs (63 to 78 atoms): 2,286 to 6,451 s each on 32 vCPUs (AMD EPYC, AMD EPYC 9755).", "basin hopping on the learned potentials PET-MAD-XS and PET-MAD-S (1.6), 2 runs (80 atoms): 2,175 to 2,339 s each on 16 vCPUs (AMD EPYC).", "random changes to structures, with no calculation: 12 s on 4 vCPUs (AMD EPYC).", "relaxations with a learned potential, and not DFT, 4 runs (80 atoms): 1 to 13 s each on one shared H100.", "r²SCAN+rVV10 relaxations of a coverage's candidates in our DFT code, with other functionals' single points (80 atoms): 5,463 s on 32 vCPUs (AMD EPYC)."]}